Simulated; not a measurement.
{"formula": "Cu2HgSnSe3S", "space_group": "Cm", "property": "point defect", "of": {"defect": "Al on Sn's site"}, "method": {"name": "r²SCAN supercell at one k-point, searched from several starting structures in PBEsol, corrected for its size, and set against HSE06's band edges", "program": "VASP 6.6.1, with our DFT code for the band edges and the permittivity, and pydefect 0.10.1 for the correction", "known_error": "Twenty-four acceptors' levels were 0.26 eV from measured ones on average, and mostly too deep; formation energies were 0.5 eV off for Schottky and Frenkel pairs, nearly all in halides, and a like calculation of neutral oxygen vacancies was 0.8 eV off; those tests had no host whose gap r²SCAN closes."}, "notes": ["Charges from +1 to −1 were calculated, in a supercell of 48 atoms whose images lie 10.8 Å apart. There, at one mean-value k-point, away from Γ, VASP relaxed ten defect structures with PBEsol, and then, with r²SCAN, the best at each charge that the defect held. A relaxation stops, often at its first step in the second functional, once it is predicted to gain under 4 meV more in the first or 8 meV in the second, and that gain is counted. One that runs out of steps may have up to 50 meV left. The size correction (after Kumagai and Oba) uses a static permittivity of 16.1 to 18.6 by axis, from our DFT code's perturbation theory with r²SCAN. That functional gives this crystal next to no gap, so the permittivity is a rough one, from a coarse k-mesh that avoids the points of high symmetry.", "The remaining notes are on the crystal's structure and ground state.", "r²SCAN puts Cu's and Ag's filled d levels too high, so such a compound's gap is typically 0.6 to 1.1 eV too narrow, and can close."], "caution": "Some of these results are doubtful; see the notes after them.", "values": {"host_band_gap_eV": 0.41, "stable_charges": [0, -1], "transition_levels": [{"charges": "0/-1", "above_valence_band_eV": 0.07, "below_conduction_band_eV": 0.34, "kind": "shallow acceptor"}], "formation_energy_with_fermi_level_at_valence_band_top_eV": {"0": 1.01, "-1": 1.08}, "formation_energy_with_fermi_level_in_mid_gap_eV": 0.88, "growth_for_these_energies": {"favours_the_defect": "most", "chemical_potentials_from_elements_at_0_K_eV": {"Al": -2.38, "Sn": -0.39}, "in_equilibrium_with": ["the phases into which the crystal would decompose, in its place", "solid HgSe from the Materials Project", "solid SnSe from the Materials Project", "solid Cu₃SnS₄ from Alexandria", "solid Cu₂HgSnSe₄ from the Materials Project", "solid CuAlS₂ from the Materials Project"]}}, "structure": {"cell": {"a": 8.185, "b": 8.199, "c": 6.979, "beta": 125.59}, "sites": [["Cu", "4b", 0, 0.2354, 0], ["Hg", "2a", 0.4898, 0, 0.4815], ["Sn", "2a", 0.9987, 0, 0.4839], ["Se", "2a", 0.611, 0, 0.1987], ["Se", "4b", 0.1371, 0.2431, 0.7715], ["S", "2a", 0.0982, 0, 0.2107]], "relaxed_in": "r²SCAN", "starting_structure": "a calculated one from the Open Quantum Materials Database"}, "ground_state": {"method": "r²SCAN", "program": "our DFT code", "energy_above_hull_meV_per_atom": 11, "magnetic_order": "none"}, "notes_on_the_results": {"notes": ["Aligned by the mean electrostatic potential, HSE06's valence-band top lies 0.53 eV below r²SCAN's, and its conduction-band bottom 0.12 eV below r²SCAN's, whose gap is 0.00 eV with the supercell's settings. Since its bands meet or nearly do, r²SCAN's edges needn't be the same states as HSE06's, so whatever rests on them is rough. Spin–orbit coupling is left out, and may narrow that gap by up to a few tenths of an eV. Unless it is said below, a deep level stays put while those edges move, so its depth changes by that edge's shift.", "The level (0/−1) is shallow: no deeper state of its hole was found by a search that began in PBEsol, and a hydrogen-like model with a calculated band mass of 1.6 free-electron masses binds it by roughly 0.071 eV.", "At a charge of −1, it has 1 S at 2.29 Å and 3 Se at 2.41 Å, where Sn had 1 S at 2.47 Å and 3 Se at 2.58 Å.", "These energies put the crystal 11 meV per atom above its competing phases of other formulas, which is within the functional's error, so it is taken as level with them, which narrows the chemical potentials' range or fixes them.", "These numbers aren't settled, and are only for information. With the Fermi level at the valence-band top, the formation energy came out at 5.42 eV at a charge of +1.", "With so narrow a gap in r²SCAN the bands are far from parabolic, so the band mass is rough, and so is a shallow level's depth. Only the nearest neighbours are listed, so longer bonds may be left out."]}, "run_times": {"this_property": ["Our DFT code, r²SCAN single point (8 atoms, 60 k-points): 9 s on 4 vCPUs (Intel Xeon 6975P-C).", "Our DFT code, HSE06 single point with band energies, 2 runs (8 atoms, 75 k-points): 86 s (bands at 5 k-points) and 2.2 min (bands at 3 k-points) on 16 vCPUs (AMD EPYC).", "Our DFT code, HSE06 single point (8 atoms, 75 k-points): 80 s on 16 vCPUs (AMD EPYC).", "Our DFT code, r²SCAN single point with band energies (8 atoms, 100 k-points, bands at 4 k-points): 17 s on 4 vCPUs (Intel Xeon 6975P-C).", "Our DFT code, r²SCAN DFPT permittivity and Born charges with their ground state (8 atoms, 45 k-points): 6.6 min on 4 vCPUs (AMD EPYC 9R45).", "Our DFT code, r²SCAN DFPT Γ-point phonons with their ground state (8 atoms, 45 k-points): 35 min on 4 vCPUs (AMD EPYC 9R45).", "pydefect, finite-size charge corrections, 9 runs: 2 to 3 s each on 4 vCPUs, summing to 25 s.", "Its runs, timed or not, include those on the perfect crystal, and any on an element, but not those behind its hull of competing phases."]}}